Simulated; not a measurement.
{"formula": "Y4Ga3Sn", "space_group": "Pmm2", "property": "orbital make-up of the electronic states", "method": {"name": "r²SCAN, with Löwdin's projections of the states", "program": "our DFT code", "known_error": "In our tests on 61 crystals, our DFT code and VASP agreed within 0.05 eV on a centre and 1 point on a share nine times in ten, but another choice of orbitals often changes a share by 10 to 60% of itself, and typically moves a centre by 0.1 eV, or by 0.3 for an early metal's d and 0.7 for a metal's p."}, "notes": ["Our DFT code projects the states on free atoms' orbitals, made orthogonal by Löwdin's method, and our own script averages over energy, so counts and shares are approximate.", "A shell's centre is the mean energy of the middle 80% of its filled states, over all its element's atoms, and its marks are the means around their 10% and 90% points. Its count includes its share of the bonds, so a formally empty shell has one too.", "Energies are from the Fermi level, and states are counted down to −17 eV. A shell may have gaps between its marks, so its centre is a mean and needn't be a level. Weight in a distant band can pull a mark far out, and the centre too.", "Densities of states are of both spins, and are converged to about 5%, except beside narrow peaks and in dips. Those at the Fermi level are averaged over about 0.1 eV, so beside a steep edge they take in its tail.", "The rest of the states lies in shells that aren't named, such as most elements' outer s, or in no orbital, as between the atoms. Most metals' empty p shells aren't projected on, so their neighbours' counts and shares take in part of that weight.", "The d shell of Y is wide enough to take in part of the neighbours' states, so its weight in the filled states and at the Fermi level can be too high.", "These states are calculated without spin–orbit coupling, which would split Sn 5p."], "caution": "The crystal's structure or ground state is in some doubt; see the notes after the results.", "structure": {"cell": {"a": 4.114, "b": 4.394, "c": 10.985}, "sites": [["Y", "1a", 0, 0, 0], ["Y", "1b", 0, 0.5, 0.4908], ["Y", "1c", 0.5, 0, 0.7091], ["Y", "1d", 0.5, 0.5, 0.2228], ["Ga", "1a", 0, 0, 0.281], ["Ga", "1b", 0, 0.5, 0.767], ["Ga", "1c", 0.5, 0, 0.4288], ["Sn", "1d", 0.5, 0.5, 0.9313]], "relaxed_in": "r²SCAN", "starting_structure": "a calculated one from the Alexandria database"}, "values": {"filled_shells": {"Y 4d": {"electrons_per_atom": 2.0, "centre_eV": -1.66, "lower_mark_eV": -5.8, "upper_mark_eV": -0.2}, "Ga 4s": {"electrons_per_atom": 1.1, "centre_eV": -6.18, "lower_mark_eV": -8.4, "upper_mark_eV": -3.1}, "Ga 4p": {"electrons_per_atom": 2.4, "centre_eV": -1.9, "lower_mark_eV": -5.6, "upper_mark_eV": -0.6}, "Sn 5s": {"electrons_per_atom": 1.2, "centre_eV": -7.74, "lower_mark_eV": -9.2, "upper_mark_eV": -4.6}, "Sn 5p": {"electrons_per_atom": 3.0, "centre_eV": -2.48, "lower_mark_eV": -5.5, "upper_mark_eV": -1.1}}, "states_at_the_fermi_level_per_eV_per_atom": 0.55, "mean_states_per_eV_per_atom_in_ranges_from_the_fermi_level": {"−1.5 to 0 eV": 0.78, "−0.3 to 0 eV": 0.57, "0 to 0.3 eV": 0.54, "0 to 1.5 eV": 0.53}, "shares_at_the_fermi_level_percent": {"Y 4d": 74, "Ga 4p": 18, "Sn 5p": 4, "Ga 4s": 1, "the rest": 4}, "states_at_the_fermi_level_per_eV_per_atom_of_its_element": {"Y 4d": 0.81, "Ga 4s": 0.008, "Ga 4p": 0.26, "Sn 5s": 0.008, "Sn 5p": 0.16}}, "ground_state": {"method": "r²SCAN", "program": "our DFT code", "energy_above_hull_meV_per_atom": 10, "magnetic_order": "ferromagnetic", "kind_of_order_is_decided_in_this_method": false}, "notes_on_the_results": {"notes": ["Within 1.5 eV of the Fermi level the density of states, per eV and atom and averaged over about 0.1 eV, is highest (0.97) at −0.80 eV. It stays above half of that from −1.98 to +1.13 eV, which reaches beyond those 1.5 eV. Within 1.5 eV of the Fermi level it is lowest (0.43) at the upper end of that range.", "The remaining notes are on the crystal's structure and ground state.", "The magnetic order is undecided, since the lowest states are too close to rank with confidence. DFT often gives a metal weak moments that the real one lacks, so this one's may not be real."]}, "run_times": {"this_property": ["Our DFT code, r²SCAN single point with density of states, 2 runs (8 atoms, 1,440-point k-mesh for the density of states, spin-polarised): 1.8 min (288 k-points) and 2.8 min (780 k-points) on 16 vCPUs (AMD EPYC)."]}}